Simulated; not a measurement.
{"formula": "InAl3As4", "space_group": "P-43m", "property": "core-level binding energy in X-ray photoemission", "of": {"line": "As 3d5/2"}, "method": {"name": "HSE06 without the valence electrons' spin–orbit coupling, with a core electron taken out of one atom in a supercell of 32 atoms, and the valence electrons relaxed (ΔSCF)", "program": "dft", "known_error": "In our tests without moments, this calculation in HSE06 put 15 measured lines of elements past Ti too low by 0.4 to 2.8 eV, so only differences between one element's crystals should be set against measurements."}, "notes": ["The hole leaves the supercell charged. The DFT code adds 0.25 eV for its periodic images, with the electrons' permittivity of 9.0 that it gives in r²SCAN.", "Counted from the valence band's top, an energy tells as much of that top as of the atom's charge, and a spectrum that is counted from the Fermi level would lie higher.", "The energies are the calculation's own, with no measured line to set their scale. In the supercell, the DFT code's search for a lower state of the electrons was off. Satellites, vibrations and surfaces are left out.", "The remaining notes are on the crystal's structure and ground state.", "The gap in r²SCAN is typically 20 to 30% too narrow, by our tests."], "values": {"binding_energy_from_the_valence_band_top_eV": 39.57, "counted_from": "the valence band's top"}, "structure": {"cell": {"a": 5.78}, "sites": [["In", "1a", 0, 0, 0], ["Al", "3c", 0, 0.5, 0.5], ["As", "4e", 0.2606, 0.2606, 0.2606]], "relaxed_in": "r²SCAN", "starting_structure": "an ordered model of a disordered alloy, made by putting other elements into a structure from the Materials Project or the Crystallography Open Database and relaxing it with the learned potential PET-OMat"}, "ground_state": {"method": "r²SCAN", "program": "dft", "energy_above_hull_meV_per_atom": 11, "magnetic_order": "none"}, "notes_on_the_results": {"notes": ["The same calculation in plain r²SCAN gives 40.67 eV. Part of that difference is the core's own, and alike in all of the element's crystals."]}, "run_times": {"this_property": ["HSE06 single point (8 atoms, 32 k-points): 7 s on 16 vCPUs (AMD EPYC).", "r²SCAN DFPT permittivity and Born charges with their ground state (8 atoms, 5×5×5 k-mesh, 5×5×5 k-mesh for the density and further k-points of its own for the field's response): 25 s on 4 vCPUs (AMD EPYC).", "pydefect, image-charge correction: 1 s on 4 vCPUs (AMD EPYC).", "HSE06 ΔSCF core-level binding energy from a ground state and a spin-polarised core-hole run (32 atoms, 2×2×2 k-mesh): 7.2 min on 16 vCPUs (AMD EPYC).", "r²SCAN single point (8 atoms, 32 k-points): 5 s on 4 vCPUs (AMD EPYC).", "r²SCAN ΔSCF core-level binding energy from a ground state and a spin-polarised core-hole run (32 atoms, 2×2×2 k-mesh): 17 s on 16 vCPUs (AMD EPYC).", "Together these used 2.1 vCPU-hours."]}}